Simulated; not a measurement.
{"formula": "RbAlSiO4", "space_group": "Pna2_1", "property": "electronic permittivity and Born charges", "method": {"name": "HSE06 perturbation theory, with the ions held, on the structure from r²SCAN", "program": "dft", "known_error": "In our tests of HSE06 on 19 crystals without moments, the electronic permittivity was typically 2% from the measured one, and at worst 35% too low."}, "notes": ["The indices and the reflectance, at normal incidence, hold well below the gap and above the vibrations, and the polarisability is by Clausius and Mossotti's relation. A single permittivity is a mean over directions, and the single index and the reflectance follow from the mean electronic permittivity. The principal indices are listed lowest first, and the birefringence is their spread.", "Tensors have x along a and y in the plane of a and b, and a Born tensor is that of the atom at its site's listed position, with a row for each direction of the field. An element's sites are numbered in the structure's order.", "The structure's stability wasn't tested in HSE06.", "The remaining notes are on the crystal's structure and ground state.", "The gap in r²SCAN is typically 20 to 30% too narrow, by our tests."], "values": {"electronic_permittivity": 2.34, "refractive_index": 1.53, "principal_refractive_indices": [1.528, 1.528, 1.533], "birefringence": 0.006, "reflectance_below_the_gap": 0.044, "electronic_polarisability_Å3_per_formula_unit": 7.91, "electronic_permittivity_tensor": [[2.33, 0, 0], [0, 2.34, 0], [0, 0, 2.35]], "born_charges_e": [{"site": "Rb", "mean": 1.24, "tensor": [[1.32, 0, 0], [0, 1.2, -0.05], [0, -0.05, 1.21]]}, {"site": "Al", "mean": 2.66, "tensor": [[2.58, 0.23, 0.06], [0.04, 2.68, 0.14], [0.01, -0.08, 2.72]]}, {"site": "Si", "mean": 3.04, "tensor": [[2.97, -0.25, 0.07], [-0.06, 3.06, -0.13], [0.02, 0.04, 3.09]]}, {"site": "O1", "mean": -1.75, "tensor": [[-2.67, 0.01, 0], [0.01, -1.23, 0.03], [0, 0, -1.34]]}, {"site": "O2", "mean": -1.72, "tensor": [[-1.38, -0.07, -0.12], [-0.06, -1.54, 0.44], [-0.14, 0.44, -2.24]]}, {"site": "O3", "mean": -1.72, "tensor": [[-1.38, 0.14, 0.01], [0.14, -1.66, -0.51], [0.01, -0.49, -2.11]]}, {"site": "O4", "mean": -1.76, "tensor": [[-1.43, -0.66, 0.04], [-0.49, -2.51, 0.07], [0.04, 0.09, -1.34]]}]}, "measured": ["Measured: refractive index 1.526 (at 589 nm, along c)."], "structure": {"cell": {"a": 8.756, "b": 9.209, "c": 5.324}, "sites": [["Rb", "4a", 0.0011, 0.2065, 0], ["Al", "4a", 0.1875, 0.5832, 0.0196], ["Si", "4a", 0.1934, 0.416, 0.52], ["O", "4a", 0.0097, 0.415, 0.5184], ["O", "4a", 0.2423, 0.9595, 0.743], ["O", "4a", 0.2429, 0.0337, 0.2237], ["O", "4a", 0.2476, 0.7564, 0.1024]], "relaxed_in": "r²SCAN", "starting_structure": "a calculated one from the Materials Project"}, "ground_state": {"method": "r²SCAN", "program": "dft", "energy_above_hull_meV_per_atom": 0, "magnetic_order": "none"}, "run_times": {"this_property": ["HSE06 single point (28 atoms, 8 k-points): 23 s on 16 vCPUs (AMD EPYC).", "HSE06 DFPT permittivity and Born charges with their ground state (28 atoms, 8 k-points, further k-points of its own for the field's response): 74 s on 16 vCPUs (AMD EPYC).", "Together these used 26 vCPU-minutes."]}}